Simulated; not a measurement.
{"formula": "InSbSe", "space_group": "Pm", "property": "point defect", "of": {"defect": "P on Se's site", "site": ["Se", "1a", 0.5966, 0, 0.864]}, "method": {"name": "HSE06 supercell at one k-point, with the atoms held where r²SCAN+rVV10 left them after a search in PBEsol, and corrected for its size", "program": "VASP 6.6.1, with our DFT code for the band gap and the permittivities, and pydefect 0.10.1 for the correction", "known_error": "Only two deep acceptors' levels were checked, which were 0.06 and 0.13 eV deeper than measured."}, "notes": ["Only the nearest neighbours are listed, so longer bonds may be left out.", "The remaining notes are on the crystal's structure and ground state.", "Without spin–orbit coupling, a narrow gap in r²SCAN+rVV10 of a compound of Sb, Te, Hg or Tl can be too wide as well as too narrow."], "caution": "Some of these results are doubtful; see the notes after them.", "values": {"host_band_gap_eV": 1.36, "stable_charges": [0, -1], "transition_levels": [{"charges": "0/-1", "above_valence_band_eV": null, "below_conduction_band_eV": null}]}, "structure": {"cell": {"a": 6.799, "b": 4.072, "c": 7.56, "beta": 106.9}, "sites": [["In", "1a", 0, 0, 0], ["In", "1b", 0.4662, 0.5, 0.0224], ["Sb", "1a", 0.2002, 0, 0.3854], ["Sb", "1b", 0.4986, 0.5, 0.401], ["Se", "1a", 0.5966, 0, 0.864], ["Se", "1b", 0.0806, 0.5, 0.8069]], "relaxed_in": "r²SCAN+rVV10", "starting_structure": "a calculated one from the Alexandria database"}, "ground_state": {"method": "r²SCAN+rVV10", "program": "our DFT code", "energy_above_hull_meV_per_atom": 29, "magnetic_order": "none"}, "notes_on_the_results": {"notes": ["Charges from +1 to −1 were calculated, in a supercell of 48 atoms whose images lie 11.8 Å apart. There, at one mean-value k-point, away from Γ, VASP relaxed nine defect structures with PBEsol, and then, with r²SCAN+rVV10, the best at each charge that the defect held. A relaxation stops, often at its first step in the second functional, once it is predicted to gain under 4 meV more in the first or 8 meV in the second, and that gain is counted. One that runs out of steps may have up to 50 meV left. The size correction (after Kumagai and Oba) uses a static permittivity of 8.3 to 11.6 by axis. Of two sites it is on the one that is lowest at a charge of −1, by 0.16 eV in PBEsol. Its other charges were started only there, and on another site its levels may differ.", "VASP then ran HSE06 on three of the defect's structures and on the perfect cell, with the atoms held. Those are the states that were stable in r²SCAN or might become so, and the hybrid hasn't tested any other charge. The valence-band top is the perfect cell's highest level, moved by r²SCAN's step from its k-point to the true top, and the gap of 1.4 eV is HSE06's by our DFT code. These values leave out spin–orbit coupling, which narrows the ground state's gap by 0.03 eV.", "A carrier is widely spread in the hybrid. In so small a cell its exchange with itself and the size correction then make its level too deep, so that isn't settled. In our tests such acceptors came out 0.15 to 0.35 eV deeper than measured.", "As the Fermi level rises through the gap, the defect's charge goes from 0 to −1. (0/−1) isn't settled, and came out 0.17 eV above the valence-band top and 1.18 eV below the conduction-band bottom. No positive state was found to be stable in the gap (though the crossing (+1/0) lies only 0.19 eV inside the valence band).", "Counting from the valence-band top, the study from r²SCAN+rVV10's energies, in the same gap, has (0/−1) shallow, about 0.12 eV from the valence-band top by a hydrogen-like model.", "At a charge of −1, it has 3 In at 2.52 Å, where Se had 3 In at 2.64 Å. At a charge of 0, with one unpaired electron, it has 3 In at 2.52 Å, where Se had 3 In at 2.64 Å.", "At a charge of 0 a carrier has a wide orbital, which in so small a cell gains up to 0.08 eV too much by exchange with itself, so it may be bound that much less."]}, "run_times": {"this_property": ["Our DFT code, r²SCAN single point, 2 runs (6 atoms): 9 s (50 k-points) and 12 s (200 k-points) on 4 vCPUs (AMD EPYC).", "Our DFT code, r²SCAN single point with band energies, 3 runs (6 atoms): from 7 s (96 k-points, bands at 4 k-points) to 22 s (50 k-points, bands at 103 k-points) on 4 vCPUs (AMD EPYC), summing to 37 s.", "Our DFT code, HSE06 single point with band energies (6 atoms, 80 k-points, bands at 5 k-points): 2.5 min on 16 vCPUs (Intel Xeon).", "Our DFT code, r²SCAN DFPT Γ-point phonons, permittivity and Born charges with their ground state (6 atoms, 120 k-points, further k-points of its own for the field's response): 2.1 min on 16 vCPUs (AMD EPYC).", "pydefect, finite-size charge corrections, 11 runs: 2 to 3 s each on 4 vCPUs (Intel Xeon), summing to 23 s.", "Its runs, timed or not, include those on the perfect crystal, and the semilocal search for the defect's structures."]}}